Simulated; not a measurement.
{"formula": "CaLu2O4", "space_group": "Pnma", "property": "point defect", "of": {"defect": "interstitial H"}, "method": {"name": "r²SCAN supercell at one k-point, searched from several starting structures in PBEsol, corrected for its size, and set against HSE06's band edges", "program": "VASP 6.6.1, with our DFT code for the band edges and the permittivity, and pydefect 0.10.1 for the correction", "known_error": "Hydrogen's levels were 0.07 eV from measured ones on average in eight semiconductors, though in wide gaps it came out deep where a shallow state is also seen; formation energies were 0.5 eV off for Schottky and Frenkel pairs, nearly all in halides, and a like calculation of neutral oxygen vacancies was 0.8 eV off."}, "notes": ["Charges from +1 to −1 were calculated, in a supercell of 84 atoms whose images lie 9.7 Å apart. There, at one mean-value k-point, away from Γ, VASP relaxed twelve defect structures with PBEsol, and then, with r²SCAN, the best at each charge that the defect held. A relaxation stops, often at its first step in the second functional, once it is predicted to gain under 4 meV more in the first or 8 meV in the second, and that gain is counted. One that runs out of steps may have up to 50 meV left. The size correction (after Kumagai and Oba) uses a static permittivity of 18 to 48 by axis.", "Only its likeliest places were calculated, so a lower one may have been missed. Only the nearest neighbours are listed, so longer bonds may be left out. HSE06 often makes so wide a gap too narrow, by a few tenths of an eV or, in the widest, by over 2 eV, so levels may lie further from one edge or both than is given, and one just inside the true gap may be missed. The edges' error also passes into the formation energies of charged states, and of those with a shallow or localised carrier.", "The remaining notes are on the crystal's structure and ground state.", "The gap in r²SCAN is typically 20 to 30% too narrow, by our tests."], "caution": "Some of these results are doubtful; see the notes after them.", "values": {"host_band_gap_eV": 5.35, "stable_charges": [1, -1], "further_charges_may_be_stable": true, "transition_levels": [{"charges": "+1/-1", "above_valence_band_eV": 3.31, "below_conduction_band_eV": 2.04}], "formation_energy_with_fermi_level_at_valence_band_top_eV": {"+1": -1.68, "-1": 4.93}, "formation_energy_with_fermi_level_in_mid_gap_eV": 0.99, "growth_for_these_energies": {"favours_the_defect": "most", "chemical_potentials_from_elements_at_0_K_eV": {"H": -0.71}, "in_equilibrium_with": ["H₂ gas at 1000 K and 1 bar"]}}, "structure": {"cell": {"a": 9.692, "b": 3.285, "c": 11.549}, "sites": [["Ca", "4c", 0.2454, 0.25, 0.1489], ["Lu", "4c", 0.0769, 0.25, 0.8895], ["Lu", "4c", 0.0786, 0.25, 0.3876], ["O", "4c", 0.0781, 0.25, 0.5801], ["O", "4c", 0.2866, 0.25, 0.8185], ["O", "4c", 0.3685, 0.25, 0.5214], ["O", "4c", 0.491, 0.25, 0.2858]], "relaxed_in": "r²SCAN", "starting_structure": "a measured one from the Crystallography Open Database"}, "ground_state": {"method": "r²SCAN", "program": "our DFT code", "energy_above_hull_meV_per_atom": 32, "magnetic_order": "none"}, "notes_on_the_results": {"notes": ["Aligned by the mean electrostatic potential, HSE06's valence-band top lies 0.94 eV below r²SCAN's, and its conduction-band bottom 0.35 eV above r²SCAN's, whose gap is 4.05 eV with the supercell's settings. Unless it is said below, a deep level stays put while those edges move, so its depth changes by that edge's shift.", "The level (+1/−1) is where those two charges cross, but the charge 0 may be stable between them, since the search for a trapped electron found only one that has at most a quarter of its orbital on any one atom, and whose depth this method can't give. Such a carrier can still be a small polaron that one atom shares with its neighbours. By r²SCAN or r²SCAN+rVV10, with the self-interaction taken out, most that we examined had over two thirds of their orbital on seven atoms. The charge of −1 may not be stable at all, since the state at a charge of 0 may lie lower.", "At a charge of +1, it has 1 O at 1.03 Å. At a charge of −1, it has 1 Ca at 2.08 Å, 3 Lu at 2.11 to 2.30 Å and 5 O at 2.21 to 2.51 Å.", "These further numbers aren't settled. A state at a charge of 0 isn't counted, since a carrier might trap itself more deeply. If it is counted, then by r²SCAN's own states, at +1, 0 and −1, the metastable (+1/0) lies 0.58 eV below the conduction-band bottom. At a charge of 0 the search for a trapped electron found one that is bound by 0.38 eV, but only 23% of it lies on its leading atom. The distortion that traps the electron costs 1.18 eV, so that its light would peak at 3.78 eV.", "H₂ is taken as no richer than at 1000 K and 1 bar, and all else is at 0 K. Steam and hydrogen's other gaseous compounds are counted only as solids at 0 K, so in a crystal that hydrogen reduces easily the true formation energy is higher. With the Fermi level less than 1.68 eV above the valence-band top, or less than 0.42 eV below the conduction-band bottom, its energy is below zero, so it would form until it had pushed the Fermi level back."]}, "run_times": {"this_property": ["Our DFT code, r²SCAN single point (28 atoms, 24 k-points): 21 s on 4 vCPUs (Intel Xeon 6975P-C).", "Our DFT code, HSE06 single point (28 atoms, 12 k-points): 70 s on 16 vCPUs (Intel Xeon).", "Our DFT code, r²SCAN single point with band energies (28 atoms, 81 k-points, bands at 4 k-points): 30 s on 4 vCPUs (Intel Xeon 6975P-C).", "Our DFT code, r²SCAN DFPT Γ-point phonons, permittivity and Born charges with their ground state (28 atoms, 24 k-points, further k-points of its own for the field's response): 1.8 min on 16 vCPUs (AMD EPYC).", "pydefect, finite-size charge corrections, 18 runs: 2 to 7 s each on 4 vCPUs, summing to 53 s.", "Its runs, timed or not, include those on the perfect crystal, and any on an element, but not those behind its hull of competing phases."]}}